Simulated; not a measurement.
{"conductor": "NiAl (CsCl type)", "boundary": "Σ9 (221)[1-10] symmetric tilt boundary", "disorientation_deg": 38.9, "guest": "S in place of Al", "series": ["The resistance that guests add to the Σ9 (221)[1-10] symmetric tilt boundary of NiAl (CsCl type)", "The resistance that S adds to conductors' grain boundaries"], "method": "Landauer transmission at zero bias between two semi-infinite perfect crystals, from plane-wave PAW DFT in our DFT code, in r²SCAN, PBEsol and LAK (the meta-GGA of Lebeda, Aschebrock and Kümmel), all on one structure. The junction's potential comes from a slab of 102 atoms, with about 15 Å or more of each crystal, k-points that span 38 Å or more, a Gaussian smearing of 0.1 eV and no search for lower electronic states. Each crystal's potential comes from a bulk run of its own. The plane waves fade out smoothly around 480 eV in r²SCAN, 360 eV in PBEsol and 570 eV in LAK. The conductance per area, G, is averaged over the electrons' energies at 300 K, with the atoms at rest, and is summed over 551 inequivalent k-points in r²SCAN, which the program refined. With G₁ and G₂ the perfect crystals' ballistic conductances, the specific resistance is 1/G − (1/G₁ + 1/G₂)/2, a formula that takes the arriving electrons' directions to be randomised. 1 fΩ m² is 10⁻¹⁵ Ω m². Those sizes and methods are of the cell with 4.06 guests per nm². The clean boundary has the same cutoffs, in its own repeat.", "structure_found_by": "The clean boundary is flat, ordered and at 0 K. 5,180 trials on interatomic potentials, ranked by the learned potential PET-MAD, proposed its forms, at the crystal's own composition. r²SCAN relaxed the best in a periodic bicrystal, whose boundaries are about 14 Å apart, and this is the lowest that ended soundly, or the simplest that ties with it. It was then set between two perfect crystals at r²SCAN's lattice, which were held at the offset of that bicrystal's grains, and r²SCAN relaxed the 20 Å between them again, in a slab with about 7 Å or more of each. At 1.35 guests per nm², a learned potential proposed the guest's sites, r²SCAN relaxed 7 of them, and the lowest sound one was taken. Each denser cell starts from that site in a smaller repeat, with no new search, so it needn't be the lowest form at its coverage, and whether it would form wasn't calculated. Every cell was relaxed as a bicrystal with guests at one of its two boundaries, whose grains could part and slide, and then between perfect crystals as the clean one was. The guests are an ordered array, and not a random one. The dilute guest had no moment over 0.1 μB, so no cell has spin.", "tests": "On 15 ordered grain boundaries in 11 conductors, 25 Å of each crystal in the slab changed the resistance by at most 0.5%. Relaxing a region about 10 Å thicker around each of those boundaries changed its resistance by at most 2%. As a second code, SIESTA with TBtrans repeated 200 of our smaller ordered boundaries in PBEsol, on the same structures and by the same formula. Of those, 95 had a guest, and 183 were drawn at random. It gave no result on 2 more. Our DFT code's whole resistance differed from SIESTA's by a median 1.3%, and by at most 20%. In seven null tests, in which the guest was the host's own atom in a shaken supercell, the resistance came within 1.5% of the clean boundary's, and our margin for a real change is twice that. Without the refined run, what the guests add in the main method moved by a median 0.2% of the clean boundary's resistance, and by at most 3%, in 51 cells of 19 cases. A null test at copper's coherent twin was then 3.6% off, so without that run the margin is 7% at a boundary that reflects under a tenth.", "lab_check": "We found no usable measurement of what a known amount of an impurity adds to a boundary's resistance. On elemental metals' clean boundaries this method missed its lab check, as in earlier studies, since real polycrystals resisted up to several times as much.", "doubts": ["Some of these results are doubtful; see the notes after them."], "the_dilute_site": {"about": "In r²SCAN, PBEsol and RPBE, on r²SCAN's structures, scaled to each method's lattice, at a fixed length and at 0 K. A negative energy favours the boundary over the guest's lowest such site in the bulk. In 20 tests, twice the area moved such an energy by about 0.04 eV on average (3 to 6% of the mean size), and by 0.2 eV at most. The lab check above isn't of these energies.", "sort": "in place of Al", "distance_from_the_boundary's_plane_A": 0.16, "segregation_energy_eV": {"r²SCAN": -1.67, "PBEsol": -1.45, "RPBE": -1.36}}, "by_coverage": [{"guests_per_nm2": 1.35, "guests'_spacing_along_their_rows_and_between_those_A": [8.6, 8.6], "doubts": ["Some of these results are doubtful; see the notes after them."], "results": {"r²SCAN": {"specific_resistance_fOhm_m2": 1.09, "conductance_per_fOhm_m2": 0.4907, "perfect_crystal's_ballistic_conductance_per_fOhm_m2": 1.06, "percent_of_channels_reflected": 53.7, "program's_estimate_of_the_k_sum's_error_in_the_conductance_percent": 0.7}, "PBEsol": {"specific_resistance_fOhm_m2": 1.05, "conductance_per_fOhm_m2": 0.5035, "perfect_crystal's_ballistic_conductance_per_fOhm_m2": 1.06, "percent_of_channels_reflected": 52.7, "program's_estimate_of_the_k_sum's_error_in_the_conductance_percent": 0.7}, "LAK": {"specific_resistance_fOhm_m2": 1.15, "conductance_per_fOhm_m2": 0.4775, "perfect_crystal's_ballistic_conductance_per_fOhm_m2": 1.06, "percent_of_channels_reflected": 54.9, "program's_estimate_of_the_k_sum's_error_in_the_conductance_percent": 0.8}}, "clean_boundary's_specific_resistance_fOhm_m2": {"r²SCAN": 1.11, "PBEsol": 1.06, "LAK": 1.18}, "added_resistance_fOhm_m2": {"r²SCAN": -0.02, "PBEsol": -0.02, "LAK": -0.03}, "added_as_percent_of_the_clean": {"r²SCAN": -2, "PBEsol": -1, "LAK": -2}, "agreement": "The change is within our margin of 3% in every method.", "in_r²SCAN": {"guest's_neighbours_within_1.25_times_its_shortest_bonds_A": {"Ni": [2.24, 2.24, 2.25, 2.27, 2.7, 2.7], "Al": [2.43]}, "widening_over_the_clean_boundary_A": -0.05, "grains'_slide_from_the_start_A": 0.08, "largest_change_in_a_distance_under_3.5_A_from_the_start_A": 0.05, "guest's_Bader_charge_e": -1.06}, "notes_on_the_results": {"doubts": ["In r²SCAN and PBEsol and LAK this cell or the clean one lacks the second, refined self-consistent run, so their difference is less sure."]}}, {"guests_per_nm2": 4.06, "guests'_spacing_along_their_rows_and_between_those_A": [4.0, 6.1], "doubts": ["Some of these results are doubtful; see the notes after them."], "results": {"r²SCAN": {"specific_resistance_fOhm_m2": 1.27, "conductance_per_fOhm_m2": 0.4521, "perfect_crystal's_ballistic_conductance_per_fOhm_m2": 1.06, "percent_of_channels_reflected": 57.2, "program's_estimate_of_the_k_sum's_error_in_the_conductance_percent": 0.8}, "PBEsol": {"specific_resistance_fOhm_m2": 1.2, "conductance_per_fOhm_m2": 0.4666, "perfect_crystal's_ballistic_conductance_per_fOhm_m2": 1.06, "percent_of_channels_reflected": 56.1, "program's_estimate_of_the_k_sum's_error_in_the_conductance_percent": 0.7}, "LAK": {"specific_resistance_fOhm_m2": 1.33, "conductance_per_fOhm_m2": 0.4404, "perfect_crystal's_ballistic_conductance_per_fOhm_m2": 1.06, "percent_of_channels_reflected": 58.4, "program's_estimate_of_the_k_sum's_error_in_the_conductance_percent": 0.7}}, "clean_boundary's_specific_resistance_fOhm_m2": {"r²SCAN": 1.11, "PBEsol": 1.06, "LAK": 1.18}, "added_resistance_fOhm_m2": {"r²SCAN": 0.15, "PBEsol": 0.14, "LAK": 0.15}, "added_as_percent_of_the_clean": {"r²SCAN": 14, "PBEsol": 13, "LAK": 12}, "agreement": "All 3 methods with a value have it raise the resistance, by 12% to 14%.", "in_r²SCAN": {"guest's_neighbours_within_1.25_times_its_shortest_bonds_A": {"Ni": [2.2, 2.21, 2.22, 2.36, 2.47], "Al": [2.53, 2.74]}, "widening_over_the_clean_boundary_A": -0.07, "grains'_slide_from_the_start_A": 0.52, "largest_change_in_a_distance_under_3.5_A_from_the_start_A": 0.32, "guest's_Bader_charge_e": -1.07}, "notes_on_the_results": {"doubts": ["From its start at the searched site the grains slid by 0.5 Å, and neighbours' distances changed by up to 0.3 Å. So the boundary has changed its form, and the added resistance includes that.", "In r²SCAN and PBEsol and LAK this cell or the clean one lacks the second, refined self-consistent run, so their difference is less sure."]}}], "the_boundary": {"about": "In r²SCAN, for the clean boundary in the periodic bicrystal. A bond joins unlike atoms within 3.1 Å. An atom is disturbed if its neighbours lie, as a root mean square, over a tenth of the shortest bond from their places in either grain.", "lattice_constants_A": [2.864, 2.864, 2.864], "energy_J_m2": 1.198, "excess_volume_A3_per_A2": 0.5, "repeat's_area_A2": 24.6, "the_boundary's_plane_is": "no mirror or glide plane", "disturbed_atoms_per_nm2": 61.0, "net_bonds_missing_per_nm2": 24.4, "shortest_distances_A": {"bicrystal": {"Al–Al": 2.65, "Al–Ni": 2.34, "Ni–Ni": 2.4}, "bulk": {"Al–Al": 2.86, "Al–Ni": 2.48, "Ni–Ni": 2.86}}}, "structure_at_4.06_guests_per_nm2": {"guest's_place_among_the_atoms_between_counted_from_0": 19, "repeat_in_the_plane_A": [[4.05, 0.0, 0.0], [2.025, 6.075, 0.0]], "lower_crystal": {"fills_the_heights_below_A": 4.274, "vectors_A": [[4.05, 0.0, 0.0], [-2.025, 6.075, 0.0], [0.0, -2.7, 0.9546]], "atoms_A": [["Ni", 2.019, 4.873, 4.512], ["Al", 2.019, 4.198, 6.899]]}, "atoms_between_A": [["Ni", 2.018, 4.875, 4.509], ["Al", 4.044, 3.528, 4.994], ["Ni", 2.02, 2.168, 5.455], ["Al", 4.044, 0.829, 5.952], ["Ni", 4.043, 5.564, 6.42], ["Al", 2.019, 4.203, 6.89], ["Ni", 4.046, 2.856, 7.378], ["Al", 2.02, 1.515, 7.853], ["Ni", 4.047, 0.149, 8.355], ["Al", 4.043, 4.866, 8.773], ["Ni", 2.015, 3.562, 9.294], ["Al", 4.039, 2.142, 9.778], ["Ni", 2.019, 0.751, 10.157], ["Al", 2.013, 5.604, 10.883], ["Ni", 4.031, 4.174, 11.097], ["Al", 1.999, 2.818, 11.568], ["Ni", 4.013, 1.859, 12.443], ["Ni", 2.031, 0.246, 12.564], ["Al", 3.941, 4.032, 13.551], ["S", 0.156, 0.045, 13.709], ["Al", 1.935, 2.145, 14.155], ["Ni", 1.837, 4.382, 15.005], ["Ni", 3.828, 5.934, 15.382], ["Al", 3.842, 0.981, 16.028], ["Ni", 1.837, 2.311, 16.496], ["Al", 3.863, 3.771, 16.625], ["Ni", 1.826, 5.012, 17.395], ["Al", 1.832, 0.306, 17.84], ["Ni", 3.869, 1.765, 18.294], ["Al", 1.842, 3.057, 18.804], ["Ni", 3.867, 4.392, 19.244], ["Al", 5.888, 5.764, 19.721], ["Ni", 1.838, 1.037, 20.206], ["Al", 3.864, 2.378, 20.695], ["Ni", 1.842, 3.74, 21.172], ["Al", 3.863, 5.086, 21.632], ["Ni", 3.86, 0.347, 22.123], ["Al", 1.836, 1.706, 22.593], ["Ni", 3.861, 3.06, 23.067], ["Al", 1.836, 4.405, 23.554]], "upper_crystal": {"fills_the_heights_above_A": 23.787, "vectors_A": [[-4.05, 0.0, 0.0], [2.025, -6.075, 0.0], [0.0, 2.7, 0.9546]], "atoms_A": [["Ni", 3.861, 1.707, 18.298], ["Al", 3.861, 2.382, 20.684]]}}, "notes_on_the_results": {"doubts": ["Few or none of the search's random starts led straight to this form, so a lower one may well exist."]}, "run_times": ["r²SCAN relaxation between two leads, in our DFT code (70 atoms): 10 s on one H200.", "r²SCAN relaxation of a bicrystal and its third vector, in our DFT code, 2 runs (168 atoms): 56 to 219 s each on 32 vCPUs (AMD EPYC 9755).", "r²SCAN relaxation between two leads, in our DFT code, 2 runs (70 to 210 atoms): 122 to 769 s each on 32 vCPUs (AMD EPYC 9755).", "r²SCAN transmission in our DFT code (306 atoms): 316 s on one H100.", "PBEsol transmission in our DFT code (306 atoms): 318 s on one H100.", "LAK transmission in our DFT code (306 atoms): 367 s on one H100.", "r²SCAN transmission in our DFT code, 2 runs (102 atoms): 524 to 1,098 s each on 32 vCPUs (AMD EPYC 9755).", "PBEsol transmission in our DFT code, 2 runs (102 atoms): 416 to 582 s each on 32 vCPUs (AMD EPYC, Intel Xeon).", "LAK transmission in our DFT code, 2 runs (102 atoms): 718 to 827 s each on 32 vCPUs (AMD EPYC, Intel Xeon).", "r²SCAN relaxation of a bicrystal and its third vector, in our DFT code, 2 runs (56 atoms): 34 to 173 s each on 16 vCPUs (AMD EPYC 9755, Intel Xeon 6975P-C)."]}